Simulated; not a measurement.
{"formula": "RuGe", "space_group": "P2_13", "property": "relaxed structure and ground state", "method": {"name": "AM05", "program": "VASP 6.6.1", "in_general": "The crystal is relaxed with density functional theory in VASP, a plane-wave PAW code, using AM05, a GGA functional, with spin. DFT starts from a learned potential's guess (PET-MAD or PET-OMat) where that lies near the starting structure, and from the starting structure too where the guess goes far. A few collinear magnetic orders are tried wherever a moment survives, and the relaxation keeps the starting symmetry unless such an order lowers it. All this is at 0 K, for perfectly ordered crystals, without zero-point energy, spin–orbit coupling, a Hubbard U or long-range dispersion forces. VASP gives the energies, forces and stresses, and our own optimiser moves the atoms and the cell, with the stress corrected for the finite cutoff."}, "values": {"volume_Å3_per_atom": 13.98, "density_g_per_cm3": 10.32, "formation_energy_eV_per_atom": -0.324, "band_gap_eV": 0.14, "least_direct_gap_eV": 0.26, "magnetic_order": "none"}, "structure": {"cell": {"a": 4.818}, "sites": [["Ru", "4a", 0.3695, 0.3695, 0.3695], ["Ge", "4a", 0.6624, 0.6624, 0.6624]], "relaxed_in": "AM05", "starting_structure": "a calculated one from the Materials Project", "before_relaxation": {"space_group": "P2_13", "cell": {"a": 4.857}, "sites": [["Ru", "4a", 0.3725, 0.3725, 0.3725], ["Ge", "4a", 0.664, 0.664, 0.664]]}}, "notes_on_the_results": {"notes": ["Relaxed RuGe: space group P2_13, 8 atoms in the primitive cell, 13.98 Å³ per atom, 10.32 g/cm³", "Neighbours: Ru has 7 Ge (1 at 2.44, 3 at 2.47 and 3 at 2.75 Å) and 6 Ru at 2.95 Å. Ge has 7 Ru (1 at 2.44, 3 at 2.47 and 3 at 2.75 Å). The shortest Ge–Ge distance is 2.99 Å.", "Formation energy: −0.324 eV per atom, from hcp Ru (space group P6_3/mmc) and Ge (space group Fd-3m).", "Magnetism: no moments survive from a start with parallel spins.", "Band gap (AM05): 0.14 eV, indirect, from a point near k = (0.2, 0, 0) to a point near k = (0.29, 0.25, 0). The least direct gap is 0.26 eV, at a point near k = (0.27, 0.21, 0). Here k is in the reciprocal axes of the conventional cell."]}, "run_times": {"this_calculation": ["VASP, AM05 single point, 3 runs (8 atoms): from 26 s (54 k-points, spin-polarised, light settings) to 26 s (250 k-points) on 16 vCPUs (AMD EPYC), summing to 78 s.", "The learned potential PET-OMat, finite-difference Hessian to precondition DFT's relaxation (8 atoms): 9 s on 4 vCPUs (AMD EPYC).", "VASP, AM05 relaxation (8 atoms, 5×5×5 k-mesh, 4 steps): 62 s on 16 vCPUs (AMD EPYC).", "VASP, AM05 single point with band energies (8 atoms, 250 k-points, bands at 138 k-points): 76 s on 16 vCPUs (AMD EPYC).", "Together these used 58 vCPU-minutes."]}}